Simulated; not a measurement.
{"property": "how strain changes a hop's barrier", "host": "orthorhombic Si2N2O", "formula": "Si2N2O", "defect": "an interstitial Cr", "symbol": "Cr_i", "method": "Plane-wave PAW DFT, in a supercell of 160 sites with one k-point away from Γ, Gaussian smearing of 0.01 eV and no symmetry, at 0 K and without vibrations, dispersion or spin–orbit coupling. The starts are the lowest form and the highest saddle of the lowest path for long-range travel that a search with elastic bands had found in r²SCAN, without strain and with an older build. r²SCAN relaxed the atoms to 0.005 eV/Å without strain, and to 0.01 at each strain of the series. The saddle, to twice those forces, came from a minimum-mode search that tested its curvature and order once but not its ends, and was mostly followed by relaxations across that mode and our own Newton steps along it. HSE06 and PBEsol each moved the atoms again, without strain. Each method has its own lattice and elastic constants, and its cutoff's middle is 570 eV in r²SCAN, 510 eV in HSE06 and 510 eV in PBEsol. Each relaxed cell was searched for lower electronic states, with an open shell's net spin held. A strained one starts from the unstrained structure and magnetic order, so another form may come lower under strain. Dipoles come from the stress less the perfect supercell's, averaged over the defect's own symmetry. Charged formation energies have Kumagai and Oba's correction, with r²SCAN's static permittivity and its slope in the strain. Their dipoles take the band edge's own slope, in place of the program's estimated offset. A barrier is a plain difference of energies.", "known_error": "This kind missed its check against measurements. The main methods missed five measured migration volumes, all small, by 93% of their mean size on average. Only one was in a host with a gap, germanium, where r²SCAN has the right sign but over twice the size. No saddle's anisotropy was checked. A migration volume can depend on the supercell's size, mostly in oxides and Ge. In r²SCAN a larger supercell changed 13 of 77 migration volumes by over 10% and 0.5 Å³, with a median of 19% among those. Ten of them were among the 32 in oxides, and two among the five in Ge.", "definitions": "Strain and stress are positive in tension. The conventional cell's a lies along x and its b in the plane of x and y, and tensors are listed as xx, yy, zz, yz, xz and xy. The elastic dipole is minus the formation energy's slope in the strain, with the atoms' chemical potentials fixed. The relaxation volume is that energy's slope in the pressure, where 1 Å³ is 6.24 meV/GPa. It's the crystal's change of volume at a fixed number of sites. An atom's listed neighbours are only its nearest, and may leave out bonds that are over about a tenth longer. A charged defect's values depend on where its electrons go, and have the Fermi level tied to the valence band's top unless they name the conduction band. Where a strain splits either edge, dipoles and slopes take its mean. The barrier is the saddle's energy over the lowest form's, which needn't lie beside it, and leaves out the defect's formation. The migration dipole is the saddle's less the mean over the lowest form's orientations, and a positive migration volume means that pressure raises the barrier. Under biaxial strain the crystal is a film on the named plane with a free face, and under uniaxial stress a bar along the named direction with free sides, both by linear elasticity.", "notes": ["Another saddle on the path lay within 0.15 eV of this one, and could become the highest under strain.", "Another form lay within 0.15 eV of the lowest, and could fall below it under strain.", "This charge needn't be the stable one at a given Fermi level.", "Without strain, one such path runs only along one line, or any equivalent one, and the search found none as low that spreads further.", "All the methods share a supercell and k-point that needn't have the host's symmetry. Where an unpaired electron has nearly equal orbitals to choose from, that can pick one or turn the dipole.", "At a biaxial strain of -2% in r²SCAN, the saddle may have changed its form, as an atom moved 0.37 Å."], "host_crystal": {"space_group": "Cmc2_1", "a_b_c_Å": {"r²SCAN": [8.885, 5.501, 4.856], "HSE06": [8.887, 5.506, 4.857], "PBEsol": [8.92, 5.517, 4.864]}, "volume_per_atom_Å3": {"r²SCAN": 11.87, "HSE06": 11.88, "PBEsol": 11.97}, "bulk_modulus_GPa": {"r²SCAN": 134, "HSE06": 143, "PBEsol": 123}, "elastic_constants_in_r²SCAN_GPa": {"C11": 322, "C12": 78, "C13": 51, "C22": 245, "C23": 31, "C33": 338, "C44": 144, "C55": 64, "C66": 79}, "band_gap_eV": {"r²SCAN": 5.63, "HSE06": 6.59, "PBEsol": 4.95}, "gap_under_pressure_meV_per_GPa": {"r²SCAN": 66.4, "HSE06": 57.8, "PBEsol": 64.8}}, "lowest_form": {"charge": 2, "net_spin_μB": 4, "structure_in_r²SCAN": {"point_group_within_0.04_Å": "1", "in_words": "One Cr lies between the sites, with 1 O at 2.08 Å, 2 N at 2.17 to 2.25 Å, 1 O at 2.42 Å and 1 Si at 2.69 Å. The largest moments, in μB, are 3.70 on Cr.", "nearest_atoms_Å": ["Cr 0.00 0.00 0.00", "O -0.35 2.03 0.28", "N 1.53 -1.52 -0.25", "N 1.95 1.08 -0.28", "O -0.28 -1.04 -2.16", "Si 2.62 -0.35 0.52"]}, "Bader_charges_and_volumes_in_r²SCAN": "Cr +1.39 e and 12.3 Å³; the perfect host's N -2.41 e and 17.5 Å³; the perfect host's O -1.70 e and 17.9 Å³; the perfect host's Si +3.26 e and 3.0 Å³", "elastic_dipole_eV": {"r²SCAN": [-10.9, -5.2, -5.0, 2.3, 0.9, -1.8], "HSE06": [-10.4, -4.3, -4.9, 2.3, 0.8, -1.8], "PBEsol": [-12.2, -6.7, -5.6, 2.2, 1.0, -1.7]}, "relaxation_volume_Å3": {"r²SCAN": -8.0, "HSE06": -6.8, "PBEsol": -10.2}, "relaxation_volume_with_the_Fermi_level_at_the_conduction_band_Å3": {"r²SCAN": 13.3, "HSE06": 11.7, "PBEsol": 10.6}}, "saddle": {"charge": 2, "net_spin_μB": 4, "structure_in_r²SCAN": {"point_group_within_0.04_Å": "m", "in_words": "One Cr lies between the sites, with 2 O at 2.00 to 2.14 Å. The largest moments, in μB, are 3.68 on Cr.", "nearest_atoms_Å": ["Cr 0.00 0.00 0.00", "O 0.00 -1.00 1.74", "O 0.00 2.08 -0.51"]}, "Bader_charges_and_volumes_in_r²SCAN": "Cr +1.43 e and 12.0 Å³", "elastic_dipole_eV": {"r²SCAN": [-9.9, -3.8, -7.4, -0.8, 0.0, 0.0], "HSE06": [-9.3, -3.3, -7.5, -0.6, 0.0, 0.0], "PBEsol": [-11.4, -5.4, -8.1, -0.6, 0.0, 0.0]}, "relaxation_volume_Å3": {"r²SCAN": -7.8, "HSE06": -7.0, "PBEsol": -10.2}, "relaxation_volume_with_the_Fermi_level_at_the_conduction_band_Å3": {"r²SCAN": 13.5, "HSE06": 11.5, "PBEsol": 10.5}}, "hop": {"largest_moves_between_its_ends": "Cr by (0.0, -1.0, -1.5) Å", "barrier_eV": {"r²SCAN": 0.3, "HSE06": 0.27, "PBEsol": 0.35}, "migration_dipole_eV": {"r²SCAN": [1.1, 1.4, -2.4, -0.8, 0.0, 0.0], "HSE06": [1.1, 1.0, -2.6, -0.6, 0.0, 0.0], "PBEsol": [0.9, 1.3, -2.6, -0.6, 0.0, 0.0]}, "migration_volume_Å3": {"r²SCAN": 0.1, "HSE06": -0.2, "PBEsol": -0.1}, "slopes_of_the_barrier": {"meV_per_%_of_biaxial_strain": {"(0 0 1)": {"r²SCAN": -30, "HSE06": -28, "PBEsol": -28}}, "meV_per_%_of_strain_under_uniaxial_stress": {"[1 0 0]": {"r²SCAN": -9, "HSE06": -11, "PBEsol": -8}}}, "classical_rates_with_an_assumed_prefactor_of_1e13_per_s": {"at_400_°C": {"log10_of_hops_per_s": {"r²SCAN": 10.8, "HSE06": 11.0, "PBEsol": 10.4}, "factor_at_1_GPa_of_pressure": {"r²SCAN": 0.98, "HSE06": 1.0, "PBEsol": 1.0}, "range_of_the_methods_in_decades": 0.6}}}, "agreement_of_the_methods": "Each of the defect's volumes and slopes has 3 methods. Of the 6 that aren't close to zero, they agree on every sign, and their range is a median 23% of the largest size.", "series_in_r²SCAN": {"hydrostatic_pressure": {"volume_change_%": [-1.5, 0.0, 1.5], "pressure_GPa": [1.95, 0.0, -2.08], "lowest_form": {"mean_distance_from_Cr_to_its_1_nearest_O_Å": [2.064, 2.076, 2.086]}, "saddle": {"mean_distance_from_Cr_to_its_2_nearest_O_Å": [2.029, 2.072, 2.113]}, "barrier_eV": [0.315, 0.3, 0.305]}, "biaxial_strain_on_(0 0 1)": {"strain_%": [-2.0, -1.0, 0.0, 1.0, 2.0], "stress_GPa": [-6.44, -3.37, 0.0, 3.68, 7.53], "volume_change_per_unit_strain": 1.76, "lowest_form": {"mean_distance_from_Cr_to_its_1_nearest_O_Å": [2.038, 2.059, 2.076, 2.089, 2.097]}, "saddle": {"mean_distance_from_Cr_to_its_2_nearest_O_Å": [1.99, 2.028, 2.072, 2.105, 2.142]}, "barrier_eV": [0.412, 0.341, 0.3, 0.276, 0.26]}, "uniaxial_stress_along_[1 0 0]": {"strain_%": [-1.0, 0.0, 1.0], "stress_GPa": [-2.91, 0.0, 2.94], "volume_change_per_unit_strain": 0.57, "lowest_form": {"mean_distance_from_Cr_to_its_1_nearest_O_Å": [2.077, 2.076, 2.075]}, "saddle": {"mean_distance_from_Cr_to_its_2_nearest_O_Å": [2.08, 2.072, 2.061]}, "barrier_eV": [0.311, 0.3, 0.293]}}, "run_times": ["r²SCAN relaxation and search for lower states of the perfect supercell, in the DFT code (160 atoms): 101 s on 8 vCPUs (AMD EPYC).", "r²SCAN relaxation and search for lower states, in the DFT code (161 atoms): 265 s on 8 vCPUs (AMD EPYC 9755).", "r²SCAN relaxations and searches for lower states under strain of the perfect supercell, in the DFT code, 3 runs (160 atoms): 156 to 574 s each on 8 vCPUs (AMD EPYC).", "r²SCAN relaxations and searches for lower states under strain, in the DFT code (161 atoms): 1,782 s on 8 vCPUs (AMD EPYC 9755).", "r²SCAN saddle search and search for lower states, in the DFT code (161 atoms): 1,469 s on 8 vCPUs (AMD EPYC 9755).", "r²SCAN saddle searches and searches for lower states under strain, in the DFT code (161 atoms): 3,765 s on 8 vCPUs (AMD EPYC 9755).", "HSE06 relaxation and search for lower states of the perfect supercell, in the DFT code (160 atoms): 24 s on one H200.", "HSE06 relaxation and search for lower states, in the DFT code (161 atoms): 27 s on one H100.", "HSE06 saddle search and search for lower states, in the DFT code (161 atoms): 43 s on one H100.", "PBEsol relaxation and search for lower states of the perfect supercell, in the DFT code (160 atoms): 53 s on 8 vCPUs (AMD EPYC).", "PBEsol relaxation and search for lower states, in the DFT code (161 atoms): 224 s on 8 vCPUs (AMD EPYC 9755).", "PBEsol saddle search and search for lower states, in the DFT code (161 atoms): 136 s on 8 vCPUs (AMD EPYC 9755)."]}